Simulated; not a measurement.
{"formula": "Li2EuGeSe3S", "space_group": "Cm", "property": "refractive index and optical absorption", "method": {"name": "r²SCAN by independent particles, moved to HSE06's gap, without excitons, local fields, phonons or spin–orbit coupling", "program": "dft", "known_error": "We have no test on magnets, and in our tests on 54 other crystals with direct gaps over 1.2 eV, it missed the refractive index measured below the gap by 3% on average."}, "notes": ["The onsets share the error of HSE06's gap. In our tests on three rock-salt chalcogenides of divalent europium, HSE06's gap was 1 to 1.5 eV narrower than the measured one, and we have no test on its other compounds.", "The remaining notes are on the crystal's structure and ground state.", "r²SCAN can make the volume of a compound of divalent Eu 5% too small.", "r²SCAN puts europium's filled 4f states too high, so the real gap may be much wider than r²SCAN's.", "r²SCAN can choose the wrong magnetic order, or give one to a crystal that really has none."], "caution": "Some of these results are doubtful; see the notes after them.", "structure": {"cell": {"a": 7.936, "b": 9.696, "c": 6.171, "beta": 129.39}, "sites": [["Li", "4b", 0, 0.2419, 0], ["Eu", "2a", 0.4844, 0, 0.4958], ["Ge", "2a", 0.9906, 0, 0.5154], ["Se", "2a", 0.6218, 0, 0.1066], ["Se", "4b", 0.1546, 0.2001, 0.5057], ["S", "2a", 0.0193, 0, 0.8981]], "relaxed_in": "r²SCAN", "starting_structure": "a calculated one from the Open Quantum Materials Database"}, "values": {"refractive_index_at_long_wavelengths": 2.29, "electronic_permittivity": 5.25, "refractive_index_at_589_nm": 2.52, "refractive_index_at_589_nm_by_polarisation": {"at 25° from c": 2.48, "at 64° from a": 2.52, "along b": 2.57}, "birefringence_at_long_wavelengths": 0.061, "birefringence_at_589_nm": 0.09, "abbe_number": null, "onset_of_direct_absorption_at_1_per_μm_eV": 1.99, "onset_above_band_gap_eV": 0.09, "onset_of_direct_absorption_at_10_per_μm_eV": 2.74, "direct_absorption_at_589_nm_per_μm": 3.6, "efficiency_of_an_ideal_solar_cell_0.5_μm_thick_by_direct_absorption_percent": 20.9}, "ground_state": {"method": "r²SCAN", "program": "dft", "energy_above_hull_meV_per_atom": 4, "magnetic_order": "antiferromagnetic"}, "notes_on_the_results": {"notes": ["Every transition is moved up by 1.70 eV, which makes the least direct gap 1.96 eV, as in HSE06. The band gap in HSE06 is 1.90 eV, and without phonons nothing is absorbed between the two.", "The transition across r²SCAN's least direct gap is weak: its Kane energy 2|p|²/m is 0.05 eV, as a mean over polarisations. That is summed over the 5 transitions within about 0.03 eV of the lowest. No transition at that point up to 3.0 eV higher has a mean Kane energy of 1 eV.", "Up to 9 eV, the mean ε₂, smoothed by 0.1 eV, has peaks of 2.2 at 2.8 eV, 0.84 at 3.8 eV, 5.9 at 5.3 eV and 11 at 7.5 eV.", "Light of 589 nm lies above the direct gap, so the index there is the real part of a complex one, which we haven't tested and which can change fast with the wavelength. The mean index rises by 0.0258 from 656 to 486 nm, for an Abbe number of 58.8, which doesn't count, since the crystal absorbs at or near those wavelengths.", "Sunlight (AM1.5G) offers 16.9 mA/cm² above the band gap of 1.90 eV, of which a film 500 nm thick on a mirror, with no reflection at its front, absorbs 14.2 by direct transitions. With only the radiative loss of a perfect absorber with that gap, a film's efficiency would be 20.9%. That is as uncertain as the absorption near the edge.", "The shift exceeds the gap that it corrects, so the strength of the absorption near the edge is uncertain. Where that absorption is strong, the index is uncertain too, even at long wavelengths. In a magnet one shift for all transitions is crude, and those within an ion's own shell, which colour many such crystals, are missing. r²SCAN misplaces the f levels of Eu, so the transitions from or to them are unreliable."]}, "run_times": {"this_property": ["HSE06 single point with band energies (16 atoms, 3×3×3 k-mesh, bands at 5 k-points, spin-polarised): 68 s on 16 vCPUs (Intel Xeon).", "r²SCAN single point with independent-particle optics (16 atoms, 96 k-points, 48-point k-mesh for the optics, 184 bands, k·p interpolation between the k-points, spin-polarised): 1.9 min on 16 vCPUs (Intel Xeon).", "r²SCAN single point with independent-particle optics (16 atoms, 96 k-points, 1 k-point for the optics, 45 empty bands, spin-polarised): 45 s on 16 vCPUs (Intel Xeon).", "Together these used 60 vCPU-minutes."]}}